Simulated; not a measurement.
{"formula": "Ba3Ga3Si", "space_group": "Imm2", "property": "magnetic ground state among collinear orders", "method": {"name": "r²SCAN", "program": "dft", "known_error": "On metals with no moment on V to Ni or in an f shell in our tests, it told rightly whether a magnet has a net moment or is an antiferromagnet in 4 of 7, gave moments to 7 of 18 that have no magnetic order, and made weak magnets' moments several times too large. Its competing phases and elements may have used any of our builds. Put on one zero, their energies agreed within 0.13 meV per atom in nine of ten, but about one magnetic run in fifty ended in another state."}, "notes": ["The moments are spins alone, and a site's is that within a sphere whose radius is about 0.4 of its atom's shortest bond.", "A label such as Ba1 counts that element's sites, in the structure's order."], "caution": "Some of these results are doubtful; see the notes after them.", "structure": {"cell": {"a": 4.354, "b": 5.026, "c": 20.439}, "sites": [["Ba", "2a", 0, 0, 0], ["Ba", "2a", 0, 0, 0.3603], ["Ba", "2b", 0, 0.5, 0.6768], ["Ga", "2a", 0, 0, 0.5511], ["Ga", "2a", 0, 0, 0.8061], ["Ga", "2b", 0, 0.5, 0.2403], ["Si", "2b", 0, 0.5, 0.1185]], "relaxed_in": "r²SCAN", "starting_structure": "a calculated one from the Alexandria database"}, "values": {"magnetic_order": "ferromagnetic", "kind_of_order_is_decided_in_this_method": false, "net_moment_μB_per_formula_unit": 0.36, "magnetisation_T": 0.019, "site_moments_μB": {"Ba1": 0.03, "Ga2": 0.05}, "spin_polarisation_at_fermi_level_percent": -12, "list_of_orders": [{"order": "parallel spins", "energy_meV_per_magnetic_atom": 0}, {"order": "no moments", "energy_meV_per_magnetic_atom": 1.5}]}, "ground_state": {"method": "r²SCAN", "program": "dft", "energy_above_hull_meV_per_atom": 28}, "notes_on_the_results": {"notes": ["By their coarse meshes of k-points, the list's energies can be several meV off.", "The polarisation is averaged over about 0.1 eV, and is negative since it favours the minority spin.", "The magnetic order is undecided, since no order with opposed spins was tried. The values are for parallel spins. DFT often gives a metal weak moments that the real one lacks, so this one's may not be real.", "This is the lowest state found from two collinear starts. The list's distances and energies, per magnetic atom, are from rougher runs with fewer k-points, on the structure relaxed from parallel spins. With the full k-points, and relaxed only where that promised a gain, the best other state lies 1.1 meV per magnetic atom higher. The atoms that count as magnetic here are 2/3 of the Ba and all of the Ga."]}}